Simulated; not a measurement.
{"formula": "CaAg2Zn3", "space_group": "P6/mmm", "property": "Bader charges", "method": {"name": "r²SCAN, with Bader's analysis of the density", "program": "our DFT code", "known_error": "In our tests on over 100 crystals, our DFT code's and VASP's mean charges of an element differed by 0.01 e in the median, and by about 0.3 e at most, in perchlorates, where our DFT code's match a calculation with all the electrons."}, "notes": ["A Bader charge is not an oxidation state: in a salt it's usually smaller, and in an alloy it also counts how the atoms share the space.", "Our own script averages the atoms' charges, and gives any maximum of the density on a bond between two like atoms of a non-metal or metalloid to those atoms.", "Electrons between the atoms, as in an electride, count as an atom's unless the density has a maximum there."], "values": {"mean_charges_e": {"Ca": 1.41, "Ag": -0.58, "Zn": -0.09}, "mean_basin_volumes_Å3": {"Ca": 14.4, "Ag": 21.1, "Zn": 18.0}}, "structure": {"cell": {"a": 5.37, "c": 4.426}, "sites": [["Ca", "1a", 0, 0, 0], ["Ag", "2c", "1/3", "2/3", 0], ["Zn", "3g", 0.5, 0, 0.5]], "relaxed_in": "r²SCAN", "starting_structure": "a calculated one from the Alexandria database"}, "ground_state": {"method": "r²SCAN", "program": "our DFT code", "energy_above_hull_meV_per_atom": 0, "magnetic_order": "none"}, "run_times": {"this_property": ["Our DFT code, r²SCAN single point with Bader charges (6 atoms, 891 k-points): 14 s on 4 vCPUs (AMD EPYC)."]}}